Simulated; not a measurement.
{"conductor": "Al3Zr (D023)", "space_group": "I4/mmm (139)", "shape": "a free-standing (001) film with both faces ending in Al that, as cut, lies 2.14 Å above the next layer, of Al and Zr", "atoms_in_the_bare_cut's_repeat": "Al14Zr4", "nominal_thickness_nm_at_r²SCAN's_lattice": 1.94, "series": ["The (001) films of Al3Zr (D023) with both faces ending in Al that, as cut, lies 2.14 Å above the next layer, of Al and Zr", "Conductors' bare films of about 1.8 nm in thickness"], "about": "The ballistic conductance counts the channels that are open along the current, with the atoms at rest. It's the most that this perfect periodic structure could pass, with ideal contacts, and isn't a resistivity: a real line conducts far less once it's longer than a mean free path, and roughness can scatter its surface's states most.", "method": "Plane-wave PAW DFT in VASP, in r²SCAN, PBEsol, RPBE and PBEsol+SOC, at 450 eV, with the datasets Al and Zr_sv, about 15 Å of vacuum and no dipole correction. The structure is r²SCAN's, and in PBEsol and RPBE it's scaled evenly to that method's own bulk volume, without being relaxed again. PBEsol+SOC adds spin–orbit coupling to PBEsol's converged potential, without further self-consistency. The self-consistent run, which gives the work function, has a Gaussian smearing of 0.06 eV, and k-points that span 60 Å or more. In its fixed potential we took the bands and their slopes at 670 k-points in r²SCAN, on a mesh that is 3 times as fine near the Fermi level. Our own script then continued each level linearly across its cell of that mesh, found the chemical potential at 300 K, and averaged the number of open channels over the electrons' energies. The bulk's values are calculated likewise, along the same direction. The nominal thickness is that of a layer that holds the conductor's atoms at the bulk's mean volume for an atom. The excess energy is at 0 K, over as much of the bulk crystal as its atoms make, with the rest as Al metal. That is a lower bound, as the conductor may form a richer compound before it can stand beside that element. 1 fΩ m² is 10⁻¹⁵ Ω m², and one quantum is 77.5 µS.", "structure_found_by": "It's a flat cut through the crystal. It keeps r²SCAN's bulk lattice along its plane, in the shortest repeat. PBEsol relaxed all its atoms, both as cut and from a shaken start with no symmetry. The shaken one ended no lower, to within 7 meV, so r²SCAN then relaxed the other. Longer repeats and other packings weren't searched, so it needn't be the lowest form, and a real film might reconstruct or break up. r²SCAN's relaxation has 0.1 eV of smearing, and k-points that span 40 Å or more. With those it also tried a start with parallel moments and one with mixed signs. No moment of 0.1 μB stayed that lowers the cell by 3 meV, so the final runs start with no spin.", "tests": "Our sums gave free electrons' exact conductance within 1% in one, two and three dimensions, but they can miscount at a node or a small gap, usually upwards, unless the mesh there is very fine. Several metals' bulk conductances are within about 1% of those that a second code, our DFT code, gave by another method, and CoSi's and CuAl2's within 3%. A finer mesh moved most tested bulks' by at most about 1%. In seven films, of Cu, Ru, Mo, NiAl, MoP, CoSi and NbAs, a cutoff of 600 eV, 5 Å more vacuum, denser k-points or a finer mesh for the bands moved r²SCAN's conductance by at most 1.1%, its excess energy by 0.4% and its work function by 0.03 eV (0.7%). ", "lab_check": "The conductance hasn't been checked against measurements. The work functions missed our check, on 24 clean faces of ten elements, in films of 1.5 nm or more, against Derry, Kern and Worth's recommended values (as arXiv:1902.07811 quotes them). On average r²SCAN's were 0.28 eV (5.9%) off, PBEsol's 0.20 eV (4.2%) and RPBE's 0.41 eV (8.7%), mostly too low, where our mark was 5%. Their changes between faces were 38 to 43% off, against a mark of 35%, though about 89% had the right sign.", "results": {"r²SCAN": {"ballistic_conductance_along": {"[010]": {"in_quanta_of_2e2_over_h_per_nm_of_width": 12.4, "per_area_of_the_cross_section_per_fOhm_m2": 0.497, "the_bulk's_per_fOhm_m2": 0.435, "over_the_bulk's": 1.14, "quanta_with_the_chemical_potential_shifted_by_eV": {"-0.2": 9.8, "-0.1": 11.4, "+0.1": 13.1, "+0.2": 13.5}, "conductivity_over_the_bulk's_if_all_states_had_one_lifetime": 1.03}, "[110]": {"in_quanta_of_2e2_over_h_per_nm_of_width": 12.8, "per_area_of_the_cross_section_per_fOhm_m2": 0.513, "the_bulk's_per_fOhm_m2": 0.43, "over_the_bulk's": 1.19, "quanta_with_the_chemical_potential_shifted_by_eV": {"-0.2": 9.88, "-0.1": 11.6, "+0.1": 13.2, "+0.2": 13.4}, "conductivity_over_the_bulk's_if_all_states_had_one_lifetime": 1.03}}, "density_of_states_at_the_chemical_potential_per_eV_and_atom_of_the_conductor": 0.428, "the_bulk's_density_of_states": 0.238, "work_function_eV": 4.2, "excess_energy_eV_per_atom": 0.158, "excess_energy_per_nominal_surface_J_m2": 1.42}, "PBEsol": {"lengths_scaled_by": 0.9977, "ballistic_conductance_along": {"[010]": {"in_quanta_of_2e2_over_h_per_nm_of_width": 12.6, "per_area_of_the_cross_section_per_fOhm_m2": 0.504, "the_bulk's_per_fOhm_m2": 0.442, "over_the_bulk's": 1.14, "quanta_with_the_chemical_potential_shifted_by_eV": {"-0.2": 9.88, "-0.1": 11.5, "+0.1": 13.6, "+0.2": 13.5}, "conductivity_over_the_bulk's_if_all_states_had_one_lifetime": 1.03}, "[110]": {"in_quanta_of_2e2_over_h_per_nm_of_width": 13.0, "per_area_of_the_cross_section_per_fOhm_m2": 0.522, "the_bulk's_per_fOhm_m2": 0.435, "over_the_bulk's": 1.2, "quanta_with_the_chemical_potential_shifted_by_eV": {"-0.2": 9.94, "-0.1": 11.7, "+0.1": 13.8, "+0.2": 13.6}, "conductivity_over_the_bulk's_if_all_states_had_one_lifetime": 1.03}}, "density_of_states_at_the_chemical_potential_per_eV_and_atom_of_the_conductor": 0.463, "the_bulk's_density_of_states": 0.256, "work_function_eV": 4.21, "excess_energy_eV_per_atom": 0.158, "excess_energy_per_nominal_surface_J_m2": 1.43}, "RPBE": {"lengths_scaled_by": 1.0113, "ballistic_conductance_along": {"[010]": {"in_quanta_of_2e2_over_h_per_nm_of_width": 12.5, "per_area_of_the_cross_section_per_fOhm_m2": 0.494, "the_bulk's_per_fOhm_m2": 0.428, "over_the_bulk's": 1.16, "quanta_with_the_chemical_potential_shifted_by_eV": {"-0.2": 9.94, "-0.1": 11.6, "+0.1": 13.5, "+0.2": 13.6}, "conductivity_over_the_bulk's_if_all_states_had_one_lifetime": 1.05}, "[110]": {"in_quanta_of_2e2_over_h_per_nm_of_width": 13.0, "per_area_of_the_cross_section_per_fOhm_m2": 0.515, "the_bulk's_per_fOhm_m2": 0.422, "over_the_bulk's": 1.22, "quanta_with_the_chemical_potential_shifted_by_eV": {"-0.2": 10.0, "-0.1": 11.8, "+0.1": 13.7, "+0.2": 13.7}, "conductivity_over_the_bulk's_if_all_states_had_one_lifetime": 1.05}}, "density_of_states_at_the_chemical_potential_per_eV_and_atom_of_the_conductor": 0.464, "the_bulk's_density_of_states": 0.261, "work_function_eV": 4.12, "excess_energy_eV_per_atom": 0.137, "excess_energy_per_nominal_surface_J_m2": 1.21}, "PBEsol+SOC": {"lengths_scaled_by": 0.9977, "ballistic_conductance_along": {"[010]": {"in_quanta_of_2e2_over_h_per_nm_of_width": 12.4, "per_area_of_the_cross_section_per_fOhm_m2": 0.498, "the_bulk's_per_fOhm_m2": 0.441, "over_the_bulk's": 1.13, "quanta_with_the_chemical_potential_shifted_by_eV": {"-0.2": 9.83, "-0.1": 11.4, "+0.1": 13.4, "+0.2": 13.3}, "conductivity_over_the_bulk's_if_all_states_had_one_lifetime": 1.01}, "[110]": {"in_quanta_of_2e2_over_h_per_nm_of_width": 12.8, "per_area_of_the_cross_section_per_fOhm_m2": 0.513, "the_bulk's_per_fOhm_m2": 0.434, "over_the_bulk's": 1.18, "quanta_with_the_chemical_potential_shifted_by_eV": {"-0.2": 9.9, "-0.1": 11.6, "+0.1": 13.5, "+0.2": 13.4}, "conductivity_over_the_bulk's_if_all_states_had_one_lifetime": 1.01}}, "density_of_states_at_the_chemical_potential_per_eV_and_atom_of_the_conductor": 0.462, "the_bulk's_density_of_states": 0.256}}, "agreement_on_the_conductance_per_area": {"[010]": {"range_across_methods_as_percent_of_their_mean": 2, "it_is": "above the bulk's in every method"}, "[110]": {"range_across_methods_as_percent_of_their_mean": 2, "it_is": "above the bulk's in every method"}}, "inside_the_film": {"about": "In r²SCAN. The shares of the conductance along [010] weigh each state by its projections on the atoms' spheres, which favour d orbitals.", "layers": 13, "spacings_of_the_top_layers_in_the_bulk_and_here_A": [[2.143, 2.087], [0.117, 0.056], [2.044, 2.058]], "percent_of_the_conductance_by_layer_from_the_top": [["Al2", 9.5], ["Al", 1.7], ["Zr", 17.0], ["Al2", 4.0], ["Zr", 14.6], ["Al", 1.7], ["Al2", 2.9], ["Al", 1.7], ["Zr", 14.6], ["Al2", 4.0], ["Zr", 17.0], ["Al", 1.7], ["Al2", 9.5]]}, "structure_in_r²SCAN": {"repeat_A": [[3.998, 0.0, 0.0], [0.0, 3.998, 0.0]], "currents'_directions": {"[010]": [1.0, 0.0, 0.0], "[110]": [0.707, -0.707, 0.0]}, "atoms_A": [["Al", 1.999, 0.0, 7.627], ["Al", 0.0, -1.999, 7.627], ["Al", 0.0, 0.0, 9.714], ["Zr", 1.999, -1.999, 9.77], ["Al", 0.0, -1.999, 11.828], ["Al", 1.999, 0.0, 11.828], ["Zr", 1.999, -1.999, 13.85], ["Al", 0.0, 0.0, 13.988], ["Al", 0.0, -1.999, 16.1], ["Al", 1.999, 0.0, 16.1], ["Al", 1.999, -1.999, 18.212], ["Zr", 0.0, 0.0, 18.35], ["Al", 1.999, 0.0, 20.372], ["Al", 0.0, -1.999, 20.372], ["Zr", 0.0, 0.0, 22.43], ["Al", 1.999, -1.999, 22.486], ["Al", 1.999, 0.0, 24.573], ["Al", 0.0, -1.999, 24.573]]}, "run_times": ["r²SCAN relaxation of a bulk crystal, in VASP, 4 runs (1 to 8 atoms): 12 to 1,015 s each on 16 vCPUs (AMD EPYC, Intel Xeon).", "r²SCAN bands of a bulk crystal, in VASP (8 atoms): 2,958 s on 32 vCPUs (AMD EPYC).", "PBEsol relaxation of a bulk crystal, in VASP, 4 runs (1 to 8 atoms): 6 to 493 s each on 16 vCPUs (AMD EPYC).", "PBEsol bands of a bulk crystal, in VASP (8 atoms): 1,042 s on 32 vCPUs (Intel Xeon).", "RPBE relaxation of a bulk crystal, in VASP, 4 runs (1 to 8 atoms): 6 to 1,514 s each on 16 vCPUs (AMD EPYC, Intel Xeon).", "RPBE bands of a bulk crystal, in VASP (8 atoms): 1,830 s on 32 vCPUs (AMD EPYC).", "PBEsol bands with spin–orbit coupling of a bulk crystal, in VASP (8 atoms): 4,928 s on 32 vCPUs (Intel Xeon).", "PBEsol relaxation of a film, in VASP, 2 runs (18 atoms): 183 to 607 s each on 16 vCPUs (AMD EPYC).", "r²SCAN relaxation of a film, in VASP (18 atoms): 583 s on 16 vCPUs (Intel Xeon).", "r²SCAN single point of a film, in VASP, 2 runs (18 atoms): 1,531 to 2,188 s each on 16 vCPUs (Intel Xeon).", "r²SCAN bands of a film, in VASP (18 atoms): 4,798 s on 16 vCPUs (AMD EPYC).", "r²SCAN single point of a bulk crystal, in VASP, 2 runs (1 to 8 atoms): 20 to 1,221 s each on 16 vCPUs (AMD EPYC).", "PBEsol bands of a film, in VASP (18 atoms): 2,852 s on 16 vCPUs (AMD EPYC).", "PBEsol single point of a bulk crystal, in VASP, 2 runs (1 to 8 atoms): 5 to 792 s each on 16 vCPUs (AMD EPYC).", "RPBE bands of a film, in VASP (18 atoms): 3,927 s on 16 vCPUs (AMD EPYC).", "RPBE single point of a bulk crystal, in VASP, 2 runs (1 to 8 atoms): 37 to 383 s each on 16 vCPUs (AMD EPYC).", "PBEsol bands with spin–orbit coupling of a film, in VASP (18 atoms): 18,004 s on 16 vCPUs (AMD EPYC)."]}